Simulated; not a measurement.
{"formula": "SrSn3Se4", "space_group": "Pm", "property": "dielectric response", "method": {"name": "r²SCAN perturbation theory for the field, and r²SCAN+rVV10 finite displacements for the vibrations, at 0 K", "program": "dft", "known_error": "In our tests against measurements, in r²SCAN, electronic permittivities of main-group and closed-shell compounds were typically 4% too high (65 crystals), and static ones from 20 to 40 were 16% off (20, mostly measured at room temperature)."}, "notes": ["In our tests on crystals that have gaps under 1.5 eV and no Pb or Bi, the electronic permittivity was up to 40% off.", "The indices and the reflectance, at normal incidence, hold well below the gap and above the vibrations, and the polarisability is by Clausius and Mossotti's relation. A single permittivity is a mean over directions, and the single index and the reflectance follow from the mean electronic permittivity. The principal indices are listed lowest first, and the birefringence is their spread.", "Tensors have x along a and y in the plane of a and b, and a Born tensor is that of the atom at its site's listed position, with a row for each direction of the field. An element's sites are numbered in the structure's order.", "The listed frequencies are harmonic, at Γ and transverse, with each degenerate set given once. Stability away from Γ wasn't calculated.", "The static permittivity is for a cell that keeps its shape, so it leaves out any part from a piezoelectric strain.", "The values leave out spin–orbit coupling."], "caution": "Some of these results are doubtful; see the notes after them.", "values": {"static_permittivity": 35.1, "electronic_permittivity": 13.3, "ionic_permittivity": 21.8, "refractive_index": 3.65, "principal_refractive_indices": [3.379, 3.674, 3.886], "birefringence": 0.507, "reflectance_below_the_gap": 0.325, "electronic_polarisability_Å3_per_formula_unit": 42.6, "static_permittivity_tensor": [[27.3, 0, -8.7], [0, 38.4, 0], [-8.7, 0, 39.8]], "electronic_permittivity_tensor": [[13.5, 0, 0.2], [0, 15.1, 0], [0.2, 0, 11.4]], "born_charges_e": [{"site": "Sr", "mean": 2.86, "tensor": [[2.57, 0, 0.14], [0, 2.44, 0], [-0.02, 0, 3.57]]}, {"site": "Sn1", "mean": 3.79, "tensor": [[3.49, 0, -1.0], [0, 4.36, 0], [-0.04, 0, 3.53]]}, {"site": "Sn2", "mean": 3.42, "tensor": [[3.17, 0, -0.36], [0, 4.35, 0], [-0.88, 0, 2.73]]}, {"site": "Sn3", "mean": 3.24, "tensor": [[2.9, 0, 1.05], [0, 3.82, 0], [0.48, 0, 3.01]]}, {"site": "Se1", "mean": -3.53, "tensor": [[-3.45, 0, 0.44], [0, -4.39, 0], [0.24, 0, -2.75]]}, {"site": "Se2", "mean": -3.61, "tensor": [[-3.66, 0, 0.38], [0, -4.64, 0], [0.53, 0, -2.52]]}, {"site": "Se3", "mean": -2.91, "tensor": [[-2.26, 0, 0.18], [0, -2.05, 0], [0.19, 0, -4.42]]}, {"site": "Se4", "mean": -3.26, "tensor": [[-2.76, 0, -0.82], [0, -3.89, 0], [-0.5, 0, -3.15]]}], "infrared_active_frequencies_cm-1": [30, 34, 47, 49, 54, 57, 63, 77, 102, 108, 114, 117, 132, 133, 140, 144, 150, 153, 156, 165, 199], "permittivity_that_each_adds": [0.03, 1.23, 4.02, 0.33, 0.14, 2.0, 0.27, 0.23, 0.95, 4.92, 1.3, 2.04, 0.03, 0.58, 1.4, 0.92, 0.28, 0.17, 0.28, 0.63, 0.06], "other_optical_frequencies_cm-1": [], "highest_polar_longitudinal_frequency_cm-1": 205}, "structure": {"cell": {"a": 4.446, "b": 4.222, "c": 11.818, "beta": 91.96}, "sites": [["Sr", "1a", 0, 0, 0], ["Sn", "1a", 0.2247, 0, 0.5064], ["Sn", "1b", 0.5238, 0.5, 0.7308], ["Sn", "1b", 0.7349, 0.5, 0.2398], ["Se", "1a", 0.3324, 0, 0.2499], ["Se", "1a", 0.9318, 0, 0.7358], ["Se", "1b", 0.4928, 0.5, 0.9598], ["Se", "1b", 0.8277, 0.5, 0.4642]], "relaxed_in": "r²SCAN+rVV10", "starting_structure": "a calculated one from the Open Quantum Materials Database"}, "ground_state": {"method": "r²SCAN+rVV10", "program": "dft", "energy_above_hull_meV_per_atom": 31, "magnetic_order": "none"}, "notes_on_the_results": {"notes": ["The least direct gap is only 0.78 eV in r²SCAN+rVV10, whose gaps are usually too narrow, so the electronic permittivity and the figures that grow with it may be too large. In our tests r²SCAN's ε∞ was 7% above measurement in GaAs, but 29% in Cu₂O, whose band edge has d states.", "Of the 21.8 that the ions add to the mean permittivity, 4.92 comes from the vibration at 108 cm⁻¹ (kinetic energy 66% Se and 34% Sn), 4.02 from that at 47 cm⁻¹ (63% Sn and 28% Se) and 2.04 from that at 117 cm⁻¹ (60% Se and 40% Sn). The lowest vibration that adds 0.1 or more is at 34 cm⁻¹ (44% Se, 35% Sn and 21% Sr), and adds 1.23. The polar vibrations' mean frequency, weighted by what each adds and taken over inverse squares, is 68 cm⁻¹.", "The lowest optical vibration's kinetic energy is 46% Sn, 41% Se and 13% Sr, and the highest one's 65% Se and 33% Sn.", "The remaining notes are on the crystal's structure and ground state.", "At its size, the gap in r²SCAN+rVV10 is typically 20 to 40% too narrow, by our tests, and can be under half the real one."]}, "run_times": {"this_property": ["r²SCAN+rVV10 finite-difference Γ-point phonons with their ground state (8 atoms, 196 k-points): 2.2 min on 16 vCPUs (AMD EPYC).", "r²SCAN DFPT permittivity and Born charges with their ground state (8 atoms, 196 k-points, 1,050-point k-mesh for the density and further k-points of its own for the field's response): 1.7 min on 16 vCPUs (AMD EPYC).", "Together these used 63 vCPU-minutes."]}}